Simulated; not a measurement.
{"formula": "MgZrZn11", "space_group": "C2/m", "property": "optical response and colour of a metal", "method": {"name": "r²SCAN", "program": "dft", "known_error": "In our tests on 21 metals, its reflectance near 633 nm missed the measured one by 4 percentage points in the median, but by 19 to 28 in copper, TiN and AuAl₂, and in an earlier test by 38 in VN."}, "notes": ["The spectrum is that of independent particles, without local fields or spin–orbit coupling. The free electrons' damping isn't calculated, but taken as 0.1 eV. The transitions between bands are smeared by 0.1 eV, and their lifetimes, which would smooth peaks and dips, are left out.", "A reflectance is a flat surface's at normal incidence, and the colour is that of its mirror reflection in daylight. They and ε are means over polarisations. The film is free-standing and has that mean ε, and the sunlight is AM1.5G. The sphere is far smaller than the wavelength, and a value for a range is a mean over photon energy. The dip is the lowest clear local minimum from 390 to 750 nm, and its place is only rough.", "The lowest plasmon is taken as the first energy at which ε₁ rises through zero with an ε₂ under 2, or under 5 if that zero is sharp. The strongest peak of energy loss can lie far higher. Over 8 eV ε₁ often grazes zero, so the plasmon can be many eV wide, and another zero could have counted. Its energy hasn't been tested against measurement."], "structure": {"cell": {"a": 5.282, "b": 12.028, "c": 6.7, "beta": 112.96}, "sites": [["Mg", "2a", 0, 0, 0], ["Zr", "2c", 0, 0, 0.5], ["Zn", "2b", 0, 0.5, 0], ["Zn", "4f", 0.25, 0.25, 0.5], ["Zn", "8j", 0.0988, 0.3935, 0.7082], ["Zn", "8j", 0.1872, 0.1793, 0.8466]], "relaxed_in": "r²SCAN", "starting_structure": "a calculated one from the Alexandria database"}, "values": {"unscreened_plasma_energy_of_free_electrons_eV": 4.87, "least_unscreened_plasma_energy_over_polarisations_eV": 4.43, "polarisation_of_plasmon_and_onset": "in the direction in which the crystal conducts best", "lowest_plasmon_eV": 12.92, "interband_onset_eV": null, "reflectance_percent": {"450 nm": 65, "550 nm": 62, "633 nm": 59, "650 nm": 59}, "permittivity_at_633_nm": {"ε1": 6.2, "ε2": 33}, "dip_in_reflectance": {"wavelength_nm": 670, "reflectance_percent": 59}, "interband_ε2": {"0.5 eV": 49, "0.75 eV": 42, "1 eV": 42, "1.25 eV": 33, "1.5 eV": 33, "2 eV": 34, "3 eV": 27, "5 eV": 4.6}, "colour_CIELAB": {"L*": 83, "a*": -1, "b*": -3, "C*": 3}, "sunlight_absorbed_by_an_opaque_piece_percent": 37, "daylight_through_a_10_nm_film_percent": 11, "width_of_hyperbolic_range_eV": 0.0, "absorption_of_a_small_sphere_in_water_um2_per_um3": {"400 to 700 nm": 7.9, "700 to 1350 nm": 3.9}, "mean_interband_ε2_from_800_to_2500_nm": 39}, "ground_state": {"method": "r²SCAN", "program": "dft", "energy_above_hull_meV_per_atom": 58, "magnetic_order": "none"}, "notes_on_the_results": {"notes": ["The free electrons' plasma energy is 4.87 eV (5.4 along a, 4.8 perpendicular to the ab plane and 4.4 along b). The plasmon is given for light polarised in the direction in which the crystal conducts best. That polarisation's ε₁ first rises through zero at 1.47 eV, but with an ε₂ of 31 that is too damped to count as a plasmon. The lowest zero that is sharp, or has little loss, is the plasmon at 12.92 eV.", "For light polarised in the direction in which the crystal conducts best, the ε₂ of the transitions between bands is already over 1 at 0.3 eV, the lowest energy that is looked at, so no onset is given. A clear window, in which it stays under 1 just above the plasmon, is looked for only where the plasmon lies under 5 eV.", "At 633 nm, depending on the polarisation, the reflectance runs from 57 to 61%, a contrast of 4 points.", "The absorption of a small sphere of it in water has no strong, clear peak between 0.5 and 5 eV, but rises to 50 μm² per μm³ by 5 eV. The sphere's plasmon needs ε₁ near −3.5 and a small ε₂.", "From 1.02 eV to 1.51 eV, ε₁ is negative for one polarisation and positive for another, and that is the widest of several such stretches. But to count as hyperbolic it has to be larger in size than ε₂ in both, and no such range is 0.05 eV wide. Within that stretch it comes nearest at 1.16 eV, where ε is −7.8 + 41i along a and 6.4 + 31i perpendicular to the ab plane."]}, "run_times": {"this_property": ["r²SCAN single point with independent-particle optics (13 atoms, 375 k-points, 144 bands, k·p interpolation between the k-points): 68 s on 16 vCPUs (AMD EPYC)."]}}